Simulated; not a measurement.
{"formula": "La4PdS7", "space_group": "C2/m", "property": "Bader charges", "method": {"name": "r²SCAN, with Bader's analysis of the density", "program": "our DFT code", "known_error": "In our tests on over 100 crystals, our DFT code's and VASP's mean charges of an element differed by 0.01 e in the median, and by about 0.3 e at most, in perchlorates, where our DFT code's match a calculation with all the electrons."}, "notes": ["Sites are numbered by element in the order of the structure's list, and are given only where an element's atoms differ by 0.05 e or more.", "A Bader charge is not an oxidation state: in a salt it's usually smaller, and in an alloy it also counts how the atoms share the space.", "Our own script averages the atoms' charges, and gives any maximum of the density on a bond between two like atoms of a non-metal or metalloid to those atoms.", "Electrons between the atoms, as in an electride, count as an atom's unless the density has a maximum there."], "caution": "The crystal's structure or ground state is in some doubt; see the notes after the results.", "structure": {"cell": {"a": 15.436, "b": 4.731, "c": 10.791, "beta": 130.63}, "sites": [["La", "4i", 0.2747, 0, 0.6708], ["La", "4i", 0.4131, 0, 0.2176], ["Pd", "2a", 0, 0, 0], ["S", "2b", 0, 0.5, 0], ["S", "4i", 0.0719, 0, 0.2707], ["S", "4i", 0.216, 0, 0.8625], ["S", "4i", 0.3632, 0, 0.4455]], "relaxed_in": "r²SCAN", "starting_structure": "a calculated one from the Open Quantum Materials Database"}, "values": {"mean_charges_e": {"La": 1.93, "Pd": 0.34, "S": -1.15}, "charges_of_unlike_sites_e": {"La1": 1.9, "La2": 1.96, "S1": -0.94, "S2": -1.07, "S3": -1.23, "S4": -1.27}, "mean_basin_volumes_Å3": {"La": 21.1, "Pd": 21.0, "S": 27.6}}, "ground_state": {"method": "r²SCAN", "program": "our DFT code", "energy_above_hull_meV_per_atom": 88, "magnetic_order": "none"}, "notes_on_the_results": {"notes": ["The remaining notes are on the crystal's structure and ground state.", "The ground state's bands, in r²SCAN, touch or overlap only slightly, and that functional can close a real gap."]}, "run_times": {"this_property": ["Our DFT code, r²SCAN single point with Bader charges (12 atoms, 375 k-points): 18 s on 16 vCPUs (AMD EPYC)."]}}